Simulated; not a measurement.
{"material": "amorphous SiO₂/largely crystalline HfO₂ with an oxide layer of 50% Pr and 50% Ti, at 3.6×10¹⁴ cations/cm²", "family": "thinner and thicker dipole layers between amorphous silica and largely crystalline hafnia", "design": {"dopant": "Pr", "codopant": "Ti", "share": 50, "cations": 4}, "added_cations_1e14_per_cm2": {"Pr": 1.81, "Ti": 1.81}, "method": "Learned potentials made this structure. NEP89 quenched the two films, and PET-MAD relaxed them, and then, with every mass set to 25 u, melted the middle of the stack at 5000 K, held it at 3200 K for 4.5 ps, cooled it to 1400 K in 9 ps and then to 100 K, and relaxed it. r²SCAN in our DFT code at 500 eV (PAW, Γ point, dipole correction) then relaxed it for up to 12 steps, towards 0.12 eV/Å. Atoms tagged 0 stayed where the potentials put them, and those tagged 2 moved as one body. The undoped stacks' and crystalline oxides' values were calculated beforehand in our DFT code, with the same PAW files. A threshold shift is the vacuum step of a blank, which is the same stack with a layer of HfO₂, less this stack's. The learned potential is poor for open 4f shells, so it melted La in place of Pr, and only the DFT relaxation tells the two apart. There Pr is trivalent, with its 4f electrons held in the core, so their levels are left out of the gap. The blank's layer has as many cations as this one. What HSE06 adds to the blank is taken from a blank with eight. No cell was tested for whether bonds still join the silica to the hafnia.", "check_against_measurements": "At this dose the method failed its check. With La, Al and Y, mean shifts from the blank were 0.165 V off, where predicting no shift gives 0.166, though the three came out in the measured order. From the stack with no layer, which wasn't the check's zero, they were 0.05 V off. The measured values were interpolated or scaled from other doses, and the other elements and quantities are unchecked at this one. No measured shift was compared for Pr. Measured with Ti alone, in other stacks: about +0.25 V for 1 nm of its oxide (Maeng et al., Applied Physics Letters 96, 082905, 2010).", "limits": "There is no silicon channel, gate metal or fixed charge, and the layer was put at the interface by hand. The potentials have no explicit long-range electrostatics. PET-MAD's energies favour large dipoles more than r²SCAN's do, so it probably exaggerates differences between layers. The slab's free faces can set its gap. The melt's height is fixed by an assumed volume for each oxide, which the added thickness mostly repeats.", "note": "This is one small glass. Its step scatters from glass to glass by 0.6 to 1.2 V, depending on the layer, so only the mean of many is a prediction. A state's shares are as our DFT code divides it among the atoms, and another division would give other shares.", "caution": "Some of these results are doubtful; see the notes after them.", "zero_of_the_shifts": "The blank only adds HfO₂ to HfO₂, which should shift nothing, yet its vacuum step lies 0.21 ± 0.05 V from that of the stack with no layer, for an unknown cause. So the zero of these shifts is unsure by about that much, and those from the blank were mostly more negative than the measured ones.", "threshold_shift_of_all_cells_V": {"mean": -0.266, "standard_error": 0.067, "cells": 128, "mean_from_the_stack_with_no_layer": -0.053}, "r2SCAN": {"vacuum_step_hafnia_less_silica_eV": -1.709, "slab_gap_eV": 3.252, "highest_filled_state_shares": {"O": 0.95, "Si": 0.04, "Hf": 0.0, "Ti": 0.0, "Pr": 0.01}, "lowest_empty_state_shares": {"O": 0.22, "Si": 0.0, "Hf": 0.09, "Ti": 0.69, "Pr": 0.0}, "threshold_shift_V": 1.016, "largest_force_left_eV_per_angstrom": 0.074, "dopants": {"Pr": {"effective_coordination_number": 5.72, "oxygen_bond_angstrom": 2.403, "share_of_its_oxygens_on_Si": 0.67, "share_of_its_oxygens_on_Hf": 0.44}, "Ti": {"effective_coordination_number": 4.63, "oxygen_bond_angstrom": 1.872, "share_of_its_oxygens_on_Si": 0.0, "share_of_its_oxygens_on_Hf": 1.0}}, "Si_O_Si_bridges": 45, "oxygens_on_one_Si": 6, "O_O_bonds": 0}, "structure_from_the_learned_potentials": {"cell_angstrom": [10.5, 10.5, 28.0], "elements": "O Si O O Si O O O O O O O Si Si O O Si Si O O Si O O O O O O Si Si O Si Si O Si Si Si O Si O O O Si Si O O O O O Si Si O O Si Si O O O O O O Si O O O O Si O O O O Si O O O O Hf O O Hf O O O O O O O Hf O O O O O O Hf O O O O Hf O O O Hf Hf O O Hf Hf O O O O O O O O Hf O Hf O Hf Hf O Hf O Hf O Hf O Hf Hf O Hf O O Hf O Hf Hf O O Hf O Hf O O O Ti O O Pr Ti Pr O O", "tags": "11101010001001110000010010011111101100010101111100010010000101001011001012222211221111222121212211221211112221111112122212222121211121212221121111111111111", "positions_angstrom": [[2.493, 5.146, 10.457], [1.72, 7.766, 11.865], [0.01, 1.451, 10.414], [10.174, 3.996, 5.313], [5.16, 2.657, 11.433], [6.128, 1.006, 5.791], [5.75, 1.525, 10.388], [4.032, 7.667, 8.414], [0.287, 7.834, 7.629], [8.171, 8.088, 7.978], [2.109, 2.746, 9.642], [9.475, 1.37, 5.704], [5.433, 10.312, 6.685], [3.192, 3.966, 9.568], [9.822, 8.598, 9.952], [8.948, 10.39, 11.746], [9.619, 8.668, 8.378], [2.504, 10.096, 6.947], [2.319, 4.42, 5.691], [2.261, 8.677, 6.144], [0.765, 8.012, 6.084], [7.032, 6.914, 10.097], [1.303, 0.606, 6.574], [10.314, 9.224, 5.473], [8.469, 7.937, 12.086], [5.412, 8.695, 6.367], [7.575, 3.194, 5.615], [1.849, 4.879, 11.935], [4.528, 8.76, 12.092], [4.569, 3.72, 10.334], [7.206, 7.015, 11.705], [8.952, 1.286, 10.91], [10.244, 4.06, 9.845], [4.936, 7.294, 7.11], [3.319, 2.926, 13.688], [0.699, 2.886, 10.438], [6.409, 2.52, 7.917], [6.594, 1.3, 8.978], [6.242, 6.45, 7.557], [0.938, 3.54, 11.917], [8.523, 5.543, 8.537], [9.571, 8.944, 11.5], [10.264, 0.127, 6.358], [8.092, 1.119, 9.535], [10.092, 4.248, 14.855], [3.153, 8.009, 12.624], [7.33, 5.729, 12.629], [5.713, 7.614, 12.154], [9.132, 2.937, 6.021], [0.816, 5.0, 5.945], [6.099, 10.469, 8.168], [2.066, 7.914, 10.28], [6.217, 2.586, 6.292], [9.75, 4.507, 8.41], [1.178, 6.298, 12.291], [9.269, 3.171, 7.625], [0.504, 5.069, 7.543], [4.152, 6.164, 6.234], [0.719, 6.55, 5.381], [4.267, 9.226, 10.561], [3.755, 4.588, 6.464], [6.041, 3.457, 12.491], [2.544, 9.824, 8.539], [3.454, 4.271, 8.028], [0.509, 8.781, 12.249], [7.463, 6.754, 8.55], [3.908, 2.118, 12.385], [8.559, 2.46, 11.876], [3.888, 0.28, 6.544], [4.923, 3.544, 5.965], [3.23, 8.654, 9.43], [9.679, 10.195, 7.821], [9.324, 7.608, 19.027], [2.748, 2.444, 20.667], [0.022, 2.436, 20.862], [4.152, 7.685, 21.157], [2.78, 0.687, 22.618], [8.032, 0.688, 22.619], [10.114, 4.117, 16.724], [9.224, 0.717, 19.089], [0.016, 5.932, 20.866], [8.026, 4.186, 22.633], [1.194, 2.87, 17.155], [3.533, 4.192, 18.946], [2.963, 4.476, 13.048], [8.904, 4.171, 18.958], [9.399, 4.183, 21.158], [2.776, 4.184, 22.628], [0.341, 0.681, 22.677], [4.849, 9.469, 17.072], [2.74, 5.93, 20.67], [6.11, 2.738, 17.878], [7.989, 5.93, 20.672], [7.908, 6.0, 18.568], [7.999, 2.446, 20.672], [0.023, 9.43, 20.858], [8.789, 2.623, 16.759], [6.445, 4.617, 15.386], [1.49, 2.435, 22.25], [8.029, 7.683, 22.623], [1.634, 7.944, 18.127], [5.588, 7.69, 22.687], [5.271, 7.349, 17.261], [2.588, 2.314, 18.572], [1.555, 0.605, 18.21], [10.324, 0.477, 15.057], [4.152, 4.187, 21.157], [6.741, 2.438, 22.254], [5.269, 9.435, 20.865], [2.187, 2.04, 14.37], [6.877, 0.412, 18.222], [8.991, 5.964, 16.91], [6.956, 7.904, 18.19], [3.803, 2.23, 16.995], [5.774, 0.966, 15.658], [0.338, 7.684, 22.682], [5.063, 4.047, 16.693], [5.592, 0.687, 22.68], [9.404, 7.681, 21.154], [5.585, 4.186, 22.686], [8.206, 9.482, 18.606], [4.158, 0.688, 21.153], [2.777, 7.683, 22.625], [6.736, 5.936, 22.257], [5.273, 2.439, 20.864], [7.999, 2.264, 18.481], [5.265, 5.938, 20.871], [2.861, 9.568, 18.101], [2.746, 9.434, 20.669], [2.666, 6.017, 18.486], [10.457, 7.398, 17.141], [0.941, 5.572, 17.607], [1.489, 9.431, 22.25], [5.455, 7.6, 15.282], [7.998, 9.434, 20.67], [1.457, 1.112, 15.94], [0.335, 4.182, 22.684], [9.409, 0.683, 21.152], [6.739, 9.435, 22.252], [4.01, 0.697, 19.0], [6.114, 5.512, 17.918], [1.485, 5.93, 22.254], [4.005, 7.63, 18.908], [5.751, 9.593, 14.944], [9.396, 9.255, 17.023], [4.273, 3.558, 14.829], [10.478, 7.921, 15.22], [5.285, 0.988, 17.362], [4.953, 9.859, 13.162], [2.491, 9.966, 16.174], [5.208, 5.552, 13.719], [9.455, 9.418, 15.168], [8.192, 3.672, 13.701], [3.836, 5.834, 16.831], [7.687, 9.429, 14.738]]}, "structure_after_r2SCAN": {"cell_angstrom": [10.5, 10.5, 28.0], "elements": "O Si O O Si O O O O O O O Si Si O O Si Si O O Si O O O O O O Si Si O Si Si O Si Si Si O Si O O O Si Si O O O O O Si Si O O Si Si O O O O O O Si O O O O Si O O O O Si O O O O Hf O O Hf O O O O O O O Hf O O O O O O Hf O O O O Hf O O O Hf Hf O O Hf Hf O O O O O O O O Hf O Hf O Hf Hf O Hf O Hf O Hf O Hf Hf O Hf O O Hf O Hf Hf O O Hf O Hf O O O Ti O O Pr Ti Pr O O", "tags": "11101010001001110000010010011111101100010101111100010010000101001011001012222211221111222121212211221211112221111112122212222121211121212221121111111111111", "positions_angstrom": [[2.54, 5.121, 10.479], [1.696, 7.733, 11.856], [0.031, 1.431, 10.365], [10.174, 3.996, 5.313], [5.192, 2.646, 11.393], [6.128, 1.006, 5.791], [5.776, 1.492, 10.388], [4.032, 7.667, 8.414], [0.287, 7.834, 7.629], [8.171, 8.088, 7.978], [2.137, 2.731, 9.628], [9.475, 1.37, 5.704], [5.433, 10.312, 6.685], [3.217, 3.949, 9.562], [9.835, 8.558, 9.946], [8.953, 10.381, 11.69], [9.619, 8.668, 8.378], [2.504, 10.096, 6.947], [2.319, 4.42, 5.691], [2.261, 8.677, 6.144], [0.765, 8.012, 6.084], [7.01, 6.901, 10.085], [1.303, 0.606, 6.574], [10.314, 9.224, 5.473], [8.417, 7.948, 12.058], [5.412, 8.695, 6.367], [7.575, 3.194, 5.615], [1.867, 4.84, 11.939], [4.51, 8.694, 12.077], [4.618, 3.697, 10.28], [7.181, 6.989, 11.685], [8.974, 1.276, 10.856], [10.27, 4.056, 9.838], [4.936, 7.294, 7.11], [3.364, 2.862, 13.633], [0.721, 2.864, 10.41], [6.409, 2.52, 7.917], [6.594, 1.3, 8.978], [6.242, 6.45, 7.557], [0.974, 3.494, 11.897], [8.523, 5.543, 8.537], [9.549, 8.926, 11.474], [10.264, 0.127, 6.358], [8.105, 1.116, 9.491], [10.312, 4.1, 14.671], [3.12, 7.994, 12.624], [7.37, 5.704, 12.599], [5.654, 7.499, 12.125], [9.132, 2.937, 6.021], [0.816, 5.0, 5.945], [6.099, 10.469, 8.168], [2.048, 7.898, 10.276], [6.217, 2.586, 6.292], [9.75, 4.507, 8.41], [1.173, 6.254, 12.273], [9.269, 3.171, 7.625], [0.504, 5.069, 7.543], [4.152, 6.164, 6.234], [0.719, 6.55, 5.381], [4.256, 9.195, 10.561], [3.755, 4.588, 6.464], [6.067, 3.453, 12.449], [2.544, 9.824, 8.539], [3.454, 4.271, 8.028], [0.468, 8.733, 12.26], [7.463, 6.754, 8.55], [3.934, 2.093, 12.309], [8.59, 2.452, 11.814], [3.888, 0.28, 6.544], [4.923, 3.544, 5.965], [3.215, 8.642, 9.425], [9.679, 10.195, 7.821], [9.556, 7.378, 18.854], [2.948, 2.215, 20.489], [0.222, 2.207, 20.684], [4.352, 7.456, 20.979], [2.98, 0.458, 22.44], [8.232, 0.459, 22.44], [10.352, 3.907, 16.52], [9.468, 0.493, 18.909], [0.216, 5.703, 20.688], [8.226, 3.958, 22.455], [1.394, 2.631, 17.006], [3.753, 3.97, 18.762], [2.985, 4.436, 13.055], [9.138, 3.947, 18.799], [9.599, 3.954, 20.979], [2.976, 3.955, 22.45], [0.542, 0.452, 22.499], [5.096, 9.264, 16.932], [2.94, 5.701, 20.492], [6.351, 2.528, 17.74], [8.19, 5.701, 20.494], [8.135, 5.775, 18.394], [8.199, 2.217, 20.494], [0.223, 9.202, 20.68], [9.008, 2.422, 16.568], [6.6, 4.435, 15.265], [1.69, 2.206, 22.071], [8.229, 7.454, 22.444], [1.871, 7.721, 17.907], [5.788, 7.461, 22.509], [5.501, 7.142, 17.114], [2.797, 2.096, 18.395], [1.781, 0.361, 17.997], [10.535, 0.197, 14.892], [4.352, 3.958, 20.979], [6.941, 2.209, 22.076], [5.469, 9.206, 20.687], [2.26, 1.923, 14.283], [7.131, 0.195, 18.049], [9.209, 5.733, 16.74], [7.21, 7.688, 17.982], [4.033, 2.02, 16.854], [5.974, 0.795, 15.533], [0.538, 7.455, 22.504], [5.253, 3.843, 16.585], [5.792, 0.458, 22.502], [9.604, 7.452, 20.976], [5.785, 3.958, 22.508], [8.451, 9.263, 18.421], [4.358, 0.46, 20.975], [2.977, 7.454, 22.446], [6.936, 5.707, 22.079], [5.473, 2.21, 20.686], [8.248, 2.048, 18.297], [5.466, 5.709, 20.693], [3.093, 9.342, 17.891], [2.947, 9.205, 20.491], [2.879, 5.811, 18.303], [10.671, 7.167, 16.956], [1.181, 5.351, 17.398], [1.689, 9.202, 22.071], [5.62, 7.408, 15.138], [8.199, 9.205, 20.492], [1.636, 0.856, 15.802], [0.535, 3.953, 22.505], [9.609, 0.454, 20.974], [6.939, 9.206, 22.073], [4.213, 0.475, 18.834], [6.32, 5.308, 17.798], [1.685, 5.702, 22.075], [4.223, 7.417, 18.744], [5.919, 9.416, 14.847], [9.626, 9.017, 16.836], [4.345, 3.458, 14.765], [10.662, 7.653, 15.038], [5.522, 0.797, 17.243], [5.028, 9.773, 13.129], [2.749, 9.741, 15.968], [5.237, 5.443, 13.665], [9.647, 9.159, 14.973], [8.284, 3.729, 13.598], [4.055, 5.645, 16.669], [7.85, 9.226, 14.644]]}, "notes_on_the_results": {"known_limit": "Where our DFT code holds a lanthanide's 4f shell in the core, it uses pslibrary's PAW files with an added f projector. That projector was set by agreement with VASP, so a repeat in VASP isn't wholly independent. "}, "run_times": ["melt and quench of 2 cells with the learned potential PET-MAD, 64 runs (155 atoms): 2,982 to 7,378 s each on 4 vCPUs (AMD EPYC, Intel Xeon).", "r²SCAN relaxation in our DFT code, 128 runs (155 atoms): 131 to 1,157 s each on 16 vCPUs (AMD EPYC, Intel Xeon).", "HSE06 single point in our DFT code, 4 runs (155 atoms): 582 to 663 s each on 16 vCPUs (AMD EPYC)."]}